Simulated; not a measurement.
{"formula": "TiNbN2", "space_group": "P4/mmm", "property": "dilute substitutional solute", "of": {"solute": "O", "on_the_site_of": "N"}, "method": {"name": "r²SCAN supercell, relaxed in a fixed cell and corrected for its strain", "program": "dft", "known_error": "In pure non-magnetic metals, plain r²SCAN missed 22 measured heats of solution by 0.13 eV on average and up to 0.5, 32 changes of volume by 0.6 Å³ and up to 3.8, with transition metals' the worst, and 18 bindings with a vacancy by 0.07 eV and up to 0.2, and all three heats at saturation were 0.3 to 0.7 eV too high; no compound was checked."}, "notes": ["One atom of O took the place of one of N in a supercell of 72 atoms that repeats every 9.7 Å, and the atoms were relaxed in the fixed cell. Each of two unlike sites was calculated.", "No site between the atoms was calculated. Each relaxation kept its starting symmetry, so a lower form with less would have been missed. Zero-point motion and the entropy of vibrations are left out.", "An element's sites are numbered in the order in which the structure lists them."], "caution": "The crystal's structure or ground state is in some doubt; see the notes after the results.", "structure": {"cell": {"a": 3.066, "c": 4.324}, "sites": [["Ti", "1a", 0, 0, 0], ["Nb", "1d", 0.5, 0.5, 0.5], ["N", "1b", 0, 0, 0.5], ["N", "1c", 0.5, 0.5, 0]], "relaxed_in": "r²SCAN", "starting_structure": "an ordered model of a disordered alloy, made by putting other elements into a structure from the Materials Project or the Crystallography Open Database and relaxing it with the learned potential PET-OMat"}, "values": {"replaces": "N", "site": ["N", "1c", 0.5, 0.5, 0], "heat_of_solution_from_its_element_eV": -3.82, "chemical_potential_of_the_replaced_atom_for_that_heat_from_its_element_eV": -2.2, "heat_of_solution_at_saturation_eV": 0.34, "change_of_volume_Å3_per_solute_atom": 1.4}, "ground_state": {"method": "r²SCAN", "program": "dft", "energy_above_hull_meV_per_atom": 119, "magnetic_order": "none"}, "notes_on_the_results": {"notes": ["Its heat of solution on N2 is −3.82 eV, counted from O₂ molecules, so dissolving it gives off heat. That is for the growth of the host that favours the solute most, with a chemical potential, counted from the element at 0 K, of −2.20 eV for N, in equilibrium with solid TiN from the Materials Project and solid Nb₂N from the Materials Project. It would be −3.79 eV on N1. At saturation the heat on N2 is 0.34 eV, with chemical potentials, counted from the elements at 0 K, of −4.16 eV for O and −2.20 eV for N, in equilibrium with solid TiN from the Materials Project, solid Nb₂N from the Materials Project and solid Ti₄O₇ from the Materials Project. The higher that is, the less dissolves there. The other elements' sites weren't calculated, and may be cheaper. The host lies 119 meV per atom above its competing phases, which set the chemical potentials. Its own atoms' are on average that much higher, and one element's may be several times that, which would shift the heats.", "Relaxing moves the nearest atoms: 2 Nb by 0.14 Å outwards on average; 4 Ti by 0.14 Å outwards on average. By the cell's stress and the host's bulk modulus, each atom of O would swell the crystal by 1.4 Å³, or 14% of a mean atom's volume. No moment was put on the solute.", "The remaining notes are on the crystal's structure and ground state.", "Another structure of this formula, one from the Materials Project in space group R-3m, lies 20 meV per atom below the crystal."]}, "run_times": {"this_property": ["Choice of a supercell: 6 s on 16 vCPUs (Intel Xeon).", "r²SCAN single point (4 atoms, 3,888 k-points): 26 s on 4 vCPUs (AMD EPYC 9R45).", "r²SCAN single point, 8 runs: from 14 s (4 atoms, 3,888 k-points) to 7.2 min (72 atoms, 6×6×6 k-mesh) on 16 vCPUs (AMD EPYC), summing to 20 min.", "r²SCAN relaxation in a fixed cell, 4 runs (72 atoms, 3×3×3 k-mesh): from 61 s (7 steps) to 81 s (9 steps) on 16 vCPUs (AMD EPYC), summing to 4.8 min.", "Together these used 6.6 vCPU-hours.", "Its runs, timed or not, include those on the perfect crystal, but not any shared ones behind its elements' energies and its competing phases."]}}